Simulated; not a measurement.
{"formula": "MgAu14Sn", "space_group": "Amm2", "property": "relaxed structure and formation energy", "method": {"name": "r²SCAN", "program": "dft", "known_error": "On alloys and other crystals with few anions or none in our tests, it missed measured formation enthalpies by 0.05 eV per atom and volumes by 1.5% on average. Its competing phases and elements may have used any of our builds. Put on one zero, their energies agreed within 0.13 meV per atom in nine of ten, but about one magnetic run in fifty ended in another state."}, "notes": ["A learned potential took the relaxation's first steps, and DFT finished it. No distortion of lower symmetry was looked for, except any that an order of spins or orbitals brings, so the crystal may be unstable against one.", "The values with spin–orbit coupling rest on a further run, with no atom moved. All the others leave it out.", "The hull is built from a list of measured and predicted phases of these elements, in the same method. Most of those were relaxed by a learned potential and then loosely by DFT, which in a few left the potential's cell as it was.", "In our tests the cohesive energies of 22 transition metals missed by 0.4 eV per atom on average, and a compound carries its elements' errors in proportion.", "The states at the Fermi level are averaged over about 0.1 eV.", "A label such as Au1 counts that element's sites, in the structure's order.", "The formation energy is relative to hcp Mg, fcc Au and grey Sn.", "Our list of phases has no other structure of this formula, so none was compared.", "r²SCAN puts grey tin, the reference for Sn, about 0.1 eV per atom too far below white tin, the metal (against the real difference in Mehl et al., arXiv:2010.07168). So a metal's formation energy can be about 0.1 eV too high for each Sn atom, as our fit to measured intermetallics also finds, with a wide scatter. That changes its energy above the hull only where elemental Sn is a competing phase."], "structure": {"cell": {"a": 9.529, "b": 5.973, "c": 10.026}, "sites": [["Mg", "2a", 0, 0, 0], ["Au", "2b", 0.5, 0, -0.0038], ["Au", "2b", 0.5, 0, 0.4971], ["Au", "4c", 0.2464, 0, 0.8289], ["Au", "4c", 0.2557, 0, 0.3266], ["Au", "4d", 0, 0.2468, 0.252], ["Au", "4e", 0.5, 0.2461, 0.7462], ["Au", "8f", 0.2477, 0.2456, 0.077], ["Sn", "2a", 0, 0, 0.5036]], "relaxed_in": "r²SCAN", "before_relaxation": {"source": "a calculated one from the Alexandria database", "space_group": "Amm2", "cell": {"a": 9.619, "b": 6.37, "c": 9.616}, "sites": [["Mg", "2a", 0, 0, 0], ["Au", "2b", 0.5, 0, 0.0013], ["Au", "2b", 0.5, 0, 0.4966], ["Au", "4c", 0.2443, 0, 0.8164], ["Au", "4c", 0.2556, 0, 0.3153], ["Au", "4d", 0, 0.2436, 0.2502], ["Au", "4e", 0.5, 0.2415, 0.749], ["Au", "8f", 0.2486, 0.2448, 0.0649], ["Sn", "2a", 0, 0, 0.5056]]}}, "values": {"formation_energy_eV_per_atom": -0.073, "energy_above_hull_meV_per_atom": 50, "cohesive_energy_eV_per_atom": 3.38, "band_gap_eV": 0.0, "states_at_fermi_level_per_eV_per_atom": 0.3, "unenhanced_sommerfeld_coefficient_mJ_per_K2_per_mol_of_atoms": 0.71, "density_g_per_cm3": 16.88, "volume_Å3_per_atom": 17.83, "magnetic_order": "none", "formation_energy_with_spin_orbit_eV_per_atom": -0.072, "band_gap_with_spin_orbit_eV": 0.0, "states_at_fermi_level_with_spin_orbit_per_eV_per_atom": 0.32, "dimensions_of_bonding": 3, "is_polar": true, "nearest_neighbours_Å": {"Mg–Au": 2.88, "Au–Au": 2.89, "Au–Sn": 2.9}, "neighbours": {"Mg": "10 Au (4 at 2.88, 4 at 2.91 and 2 at 2.93 Å) and 2 Sn at 2.99 Å [anticuboctahedron]", "Au1, Au2 and Au6": "12 Au at 2.89 to 3.03 Å [anticuboctahedron]", "Au3": "11 Au at 2.89 to 2.99 Å and 1 Mg at 2.91 Å [anticuboctahedron]", "Au4": "11 Au at 2.89 to 2.99 Å and 1 Sn at 3.01 Å [anticuboctahedron]", "Au5": "8 Au at 2.90 to 3.03 Å, 2 Mg at 2.91 and 2.93 Å and 2 Sn at 2.91 and 2.92 Å [anticuboctahedron]", "Au7": "1 Mg at 2.88 Å, 10 Au at 2.89 to 3.04 Å and 1 Sn at 2.90 Å [anticuboctahedron]", "Sn": "10 Au at 2.90 to 3.01 Å and 2 Mg at 2.99 Å [anticuboctahedron]"}, "lowest_mixture_of_other_formulas": [{"formula": "MgAu10", "space_group": "C2/m", "share_of_atoms": 0.688, "formation_energy_eV_per_atom": -0.155, "structure_is_by_analogy": true}, {"formula": "Au", "share_of_atoms": 0.188}, {"formula": "AuSn", "space_group": "P6_3/mmc", "share_of_atoms": 0.125, "formation_energy_eV_per_atom": -0.13, "structure_is_from": "the Materials Project"}], "energy_above_that_mixture_meV_per_atom": 50}, "notes_on_the_results": {"notes": ["No lower state came from starting with parallel spins."]}, "run_times": {"relaxation_and_ground_state": ["The learned potential PET-MAD, first guess at the structure, which DFT may not use (16 atoms): 15 s on 4 vCPUs (Intel Xeon).", "r²SCAN single point, 2 runs (16 atoms): 45 s (108 k-points, light settings) and 54 s (32 k-points, spin-polarised) on 4 vCPUs (Intel Xeon).", "r²SCAN single point, 3 runs (16 atoms): from 21 s (108 k-points, spin-polarised, light settings) to 79 s (864 k-points) on 16 vCPUs (Intel Xeon), summing to 2.1 min.", "r²SCAN relaxation, 2 runs (16 atoms): 26 s (144 k-points, 7 steps) and 2.8 min (864 k-points, 6 steps) on 16 vCPUs (Intel Xeon).", "r²SCAN single point with band energies (16 atoms, 180 k-points, bands at 178 k-points): 41 s on 16 vCPUs (Intel Xeon).", "r²SCAN single point with density of states (16 atoms, 75 k-points, 600-point k-mesh for the density of states): 50 s on 16 vCPUs (Intel Xeon).", "r²SCAN+SOC single point with density of states (16 atoms, 75 k-points, 600-point k-mesh for the density of states): 2.5 min on 16 vCPUs (Intel Xeon).", "Together these used 2.6 vCPU-hours."]}}